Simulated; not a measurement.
{"material": "amorphous SiO₂/largely crystalline HfO₂ with an oxide layer of 75% Ti and 25% Be", "family": "dipole layers between amorphous silica and largely crystalline hafnia", "design": {"dopant": "Ti", "codopant": "Be", "share": 25}, "added_cations_1e14_per_cm2": {"Be": 1.81, "Ti": 5.44}, "method": "Learned potentials made this structure. NEP89 quenched the two films, and PET-MAD relaxed them, and then, with every mass set to 25 u, melted the middle of the stack at 5000 K, held it at 3200 K for 4.5 ps, cooled it to 1400 K in 9 ps and then to 100 K, and relaxed it. r²SCAN at 500 eV (PAW, Γ point, dipole correction) then relaxed it for up to 12 steps, towards 0.12 eV/Å. Atoms tagged 0 stayed where the potentials put them, and those tagged 2 moved as one body. The undoped stacks' and crystalline oxides' values were calculated beforehand in the DFT code, with the same PAW files. A threshold shift is the vacuum step of a blank, which is the same stack with a layer of HfO₂, less this stack's.", "check_against_measurements": "This method missed its check: for six elements, differences between mean shifts were 0.32 V off, where 0.25 was allowed and predicting no change gives 0.44. That supports a large change's direction, and not its size. The other quantities are unchecked. No measured shift was compared for Be. Measured with Ti alone, in other stacks: about +0.25 V for 1 nm of its oxide (Maeng et al., Applied Physics Letters 96, 082905, 2010).", "limits": "There is no silicon channel, gate metal or fixed charge, and the layer was put at the interface by hand. The potentials have no explicit long-range electrostatics. PET-MAD's energies favour large dipoles more than r²SCAN's do, so it probably exaggerates differences between layers. The slab's free faces can set its gap. The melt's height is fixed by an assumed volume for each oxide, which the added thickness mostly repeats.", "note": "This is one small glass. Its step scatters from glass to glass by 0.6 to 1.2 V, depending on the layer, so only the mean of many is a prediction. A state's shares are as the DFT code divides it among the atoms, and another division would give other shares.", "zero_of_the_shifts": "The blank only adds HfO₂ to HfO₂, which should shift nothing, yet its vacuum step lies 0.26 ± 0.05 V from that of the stack with no layer, for an unknown cause. So the zero of these shifts is unsure by about that much, and those from the blank were mostly more negative than the measured ones. This layer's mean shift is negative from the blank and positive from the stack with no layer, so the calculation doesn't show which way it moves a threshold.", "threshold_shift_of_all_cells_V": {"mean": -0.066, "standard_error": 0.066, "cells": 126, "mean_from_the_stack_with_no_layer": 0.199}, "r2SCAN": {"vacuum_step_hafnia_less_silica_eV": -1.393, "slab_gap_eV": 3.281, "highest_filled_state_shares": {"Si": 0.01, "O": 0.95, "Hf": 0.03, "Ti": 0.01, "Be": 0.0}, "lowest_empty_state_shares": {"Si": 0.01, "O": 0.21, "Hf": 0.02, "Ti": 0.75, "Be": 0.0}, "threshold_shift_V": 0.021, "largest_force_left_eV_per_angstrom": 0.043, "dopants": {"Be": {"effective_coordination_number": 3.91, "oxygen_bond_angstrom": 1.644, "share_of_its_oxygens_on_Si": 0.12, "share_of_its_oxygens_on_Hf": 0.88}, "Ti": {"effective_coordination_number": 4.53, "oxygen_bond_angstrom": 1.878, "share_of_its_oxygens_on_Si": 0.32, "share_of_its_oxygens_on_Hf": 0.68}}, "Si_O_Si_bridges": 42, "oxygens_on_one_Si": 12, "O_O_bonds": 0}, "structure_from_the_learned_potentials": {"cell_angstrom": [10.5, 10.5, 29.0], "elements": "Si Si Si O Si O Si O O O O Si Si Si Si O O Si O Si Si O O Si O Si O O Si O O Si O Si O Si Si O Si Si Si O O O O O O O O Si O O O O Si O O O O O O O O O O O O O O O O O O Hf Hf O O O O O O O O O Hf O O O O O O O O Hf O O O Hf O Hf O O Hf O Hf Hf Hf O O O Hf O O Hf Hf O O Hf O O Hf Hf O O O Hf Hf O O Hf Hf O Hf O O O O Hf Hf O O Hf O O Ti O Be O O Be O O Ti O O Ti O Ti O Ti O O O O Ti O", "tags": "1011110001110111010111011010011010000100011100000101010010010000010101112111121121112221222121112212112211222222221122221121211112112121121212211111111111111111111111", "positions_angstrom": [[3.425, 5.614, 11.387], [4.583, 10.281, 6.402], [6.129, 6.42, 13.008], [10.131, 8.935, 10.483], [7.213, 7.665, 10.757], [9.597, 4.228, 12.718], [7.96, 3.932, 8.788], [3.571, 0.845, 5.644], [2.392, 4.998, 7.906], [1.527, 2.946, 13.817], [6.011, 6.932, 9.949], [5.861, 2.507, 13.327], [2.43, 1.911, 6.161], [1.808, 1.682, 14.848], [4.088, 2.605, 10.719], [3.08, 1.316, 10.343], [4.439, 0.126, 8.005], [1.888, 6.984, 13.579], [9.932, 1.533, 7.661], [8.109, 4.074, 12.039], [8.864, 9.933, 10.81], [4.696, 6.038, 12.308], [4.771, 2.489, 9.183], [0.682, 9.371, 14.487], [4.952, 2.253, 12.003], [3.667, 1.329, 8.807], [3.207, 6.391, 9.981], [2.744, 3.464, 5.733], [8.448, 7.494, 6.959], [5.75, 2.052, 16.392], [1.399, 0.288, 14.128], [3.612, 7.319, 6.689], [1.178, 8.39, 13.25], [7.721, 10.218, 6.221], [0.664, 5.128, 6.04], [2.115, 6.365, 8.738], [6.062, 6.389, 8.428], [7.329, 2.81, 12.679], [2.249, 4.91, 6.282], [8.604, 1.15, 8.514], [9.87, 1.815, 6.057], [3.4, 4.037, 11.019], [0.707, 6.552, 9.555], [8.631, 6.834, 10.547], [9.361, 3.34, 5.719], [0.924, 1.578, 5.592], [7.606, 2.42, 8.329], [9.434, 7.773, 8.237], [8.337, 8.736, 5.919], [9.903, 7.498, 9.737], [4.711, 6.505, 7.568], [3.36, 1.831, 15.375], [7.852, 10.403, 7.833], [7.523, 9.165, 10.264], [9.651, 4.77, 6.463], [9.295, 4.494, 8.036], [8.204, 3.948, 10.414], [6.132, 10.405, 5.876], [3.072, 6.178, 5.633], [7.2, 5.324, 12.515], [4.128, 8.732, 6.103], [7.008, 7.414, 7.653], [8.808, 6.131, 6.129], [6.715, 4.896, 8.417], [2.352, 7.602, 7.699], [8.599, 10.263, 12.335], [8.712, 0.802, 5.477], [2.796, 4.616, 16.099], [2.51, 1.845, 7.788], [9.025, 0.83, 10.02], [5.43, 4.856, 17.06], [6.541, 3.657, 19.094], [8.63, 1.555, 23.449], [3.137, 6.861, 19.428], [0.634, 1.436, 18.05], [5.161, 3.617, 14.308], [10.312, 6.8, 17.73], [8.6, 3.306, 21.495], [9.928, 10.204, 17.848], [2.437, 7.123, 17.455], [0.946, 8.541, 23.523], [4.526, 1.459, 19.954], [6.541, 6.362, 19.045], [1.872, 5.352, 19.222], [4.754, 5.043, 21.979], [8.634, 8.547, 23.459], [8.597, 10.294, 21.503], [1.098, 3.449, 18.118], [5.874, 3.297, 21.683], [3.384, 1.548, 23.461], [8.603, 6.805, 21.493], [2.043, 1.535, 19.572], [0.63, 6.8, 21.694], [2.759, 3.459, 19.44], [4.824, 0.051, 17.755], [9.56, 5.025, 19.926], [3.386, 8.538, 23.449], [7.344, 6.796, 23.075], [9.855, 1.592, 19.85], [10.01, 5.051, 21.98], [3.905, 3.001, 17.921], [4.632, 8.427, 19.644], [7.339, 3.301, 23.075], [3.351, 6.777, 21.501], [8.728, 6.656, 19.098], [3.32, 10.362, 19.284], [10.01, 8.546, 21.992], [3.345, 10.3, 21.504], [3.346, 3.288, 21.495], [3.384, 5.034, 23.455], [10.011, 1.549, 21.987], [0.943, 1.549, 23.517], [0.941, 5.049, 23.513], [7.342, 10.298, 23.083], [8.683, 10.316, 19.425], [9.594, 9.356, 14.707], [0.622, 3.299, 21.697], [2.095, 10.295, 23.092], [6.195, 8.544, 23.507], [0.624, 10.296, 21.709], [8.502, 3.34, 19.262], [7.107, 5.455, 16.273], [6.189, 5.048, 23.504], [10.463, 4.252, 15.639], [8.631, 5.055, 23.446], [1.178, 5.248, 17.152], [5.671, 1.896, 18.377], [6.684, 7.786, 12.292], [7.377, 1.271, 19.198], [2.094, 6.791, 23.086], [0.752, 8.624, 18.005], [2.053, 8.586, 19.599], [4.754, 1.548, 21.985], [9.847, 8.443, 19.756], [6.192, 1.554, 23.508], [7.357, 7.425, 16.838], [3.755, 9.755, 15.288], [4.762, 8.542, 21.982], [7.981, 10.39, 14.168], [5.869, 10.298, 21.698], [8.366, 5.003, 17.802], [2.094, 3.295, 23.084], [5.876, 6.793, 21.684], [4.385, 5.102, 19.745], [3.264, 8.158, 15.92], [1.993, 10.336, 17.768], [6.305, 8.009, 15.738], [6.021, 1.033, 14.028], [8.824, 1.499, 14.745], [5.682, 4.953, 18.767], [7.878, 3.963, 15.285], [7.39, 8.839, 19.075], [9.187, 2.847, 15.82], [3.268, 7.203, 14.404], [6.516, 9.56, 15.428], [0.49, 4.425, 13.867], [4.931, 7.861, 16.762], [4.246, 3.544, 16.009], [6.26, 6.696, 14.618], [6.045, 7.96, 18.34], [9.139, 2.393, 17.569], [1.304, 8.69, 15.865], [0.89, 6.123, 14.511], [0.719, 1.806, 16.053], [5.104, 0.385, 15.708], [2.108, 5.942, 12.332]]}, "structure_after_r2SCAN": {"cell_angstrom": [10.5, 10.5, 29.0], "elements": "Si Si Si O Si O Si O O O O Si Si Si Si O O Si O Si Si O O Si O Si O O Si O O Si O Si O Si Si O Si Si Si O O O O O O O O Si O O O O Si O O O O O O O O O O O O O O O O O O Hf Hf O O O O O O O O O Hf O O O O O O O O Hf O O O Hf O Hf O O Hf O Hf Hf Hf O O O Hf O O Hf Hf O O Hf O O Hf Hf O O O Hf Hf O O Hf Hf O Hf O O O O Hf Hf O O Hf O O Ti O Be O O Be O O Ti O O Ti O Ti O Ti O O O O Ti O", "tags": "1011110001110111010111011010011010000100011100000101010010010000010101112111121121112221222121112212112211222222221122221121211112112121121212211111111111111111111111", "positions_angstrom": [[3.438, 5.474, 11.362], [4.583, 10.281, 6.402], [6.156, 6.222, 12.963], [10.152, 8.904, 10.449], [7.237, 7.6, 10.768], [9.632, 4.005, 12.688], [7.96, 3.932, 8.788], [3.571, 0.845, 5.644], [2.392, 4.998, 7.906], [1.522, 2.528, 13.705], [6.016, 6.906, 9.957], [5.954, 2.197, 13.28], [2.43, 1.911, 6.161], [1.828, 1.273, 14.738], [4.137, 2.488, 10.734], [3.106, 1.238, 10.334], [4.439, 0.126, 8.005], [1.896, 6.624, 13.602], [9.932, 1.533, 7.661], [8.137, 3.874, 12.017], [8.88, 9.885, 10.778], [4.721, 5.921, 12.249], [4.771, 2.489, 9.183], [0.665, 8.98, 14.407], [5.013, 2.042, 11.968], [3.667, 1.329, 8.807], [3.189, 6.317, 10.002], [2.744, 3.464, 5.733], [8.448, 7.494, 6.959], [5.787, 1.632, 16.302], [1.4, -0.12, 14.02], [3.612, 7.319, 6.689], [1.141, 7.976, 13.19], [7.721, 10.218, 6.221], [0.664, 5.128, 6.04], [2.115, 6.365, 8.738], [6.062, 6.389, 8.428], [7.4, 2.568, 12.62], [2.249, 4.91, 6.282], [8.604, 1.15, 8.514], [9.87, 1.815, 6.057], [3.461, 3.908, 11.024], [0.707, 6.522, 9.541], [8.651, 6.78, 10.532], [9.361, 3.34, 5.719], [0.924, 1.578, 5.592], [7.606, 2.42, 8.329], [9.434, 7.773, 8.237], [8.337, 8.736, 5.919], [9.91, 7.466, 9.725], [4.711, 6.505, 7.568], [3.388, 1.438, 15.243], [7.852, 10.403, 7.833], [7.521, 9.107, 10.285], [9.651, 4.77, 6.463], [9.295, 4.494, 8.036], [8.237, 3.872, 10.398], [6.132, 10.405, 5.876], [3.072, 6.178, 5.633], [7.204, 5.107, 12.479], [4.128, 8.732, 6.103], [7.008, 7.414, 7.653], [8.808, 6.131, 6.129], [6.715, 4.896, 8.417], [2.352, 7.602, 7.699], [8.669, 10.16, 12.315], [8.712, 0.802, 5.477], [2.835, 4.193, 16.008], [2.51, 1.845, 7.788], [9.014, 0.798, 10.015], [5.466, 4.428, 16.982], [6.546, 3.194, 19.006], [8.632, 1.076, 23.35], [3.141, 6.412, 19.333], [0.665, 0.996, 17.952], [5.261, 3.282, 14.294], [10.322, 6.345, 17.631], [8.602, 2.827, 21.396], [9.946, 9.761, 17.753], [2.436, 6.702, 17.366], [0.947, 8.062, 23.423], [4.554, 0.974, 19.858], [6.562, 5.898, 18.985], [1.885, 4.911, 19.123], [4.756, 4.564, 21.88], [8.635, 8.068, 23.359], [8.599, 9.815, 21.404], [1.147, 3.006, 17.999], [5.876, 2.818, 21.583], [3.386, 1.069, 23.362], [8.605, 6.326, 21.394], [2.071, 1.084, 19.465], [0.632, 6.321, 21.594], [2.777, 3.018, 19.331], [4.797, -0.364, 17.624], [9.571, 4.556, 19.82], [3.387, 8.059, 23.35], [7.346, 6.317, 22.976], [9.878, 1.121, 19.754], [10.012, 4.572, 21.881], [3.933, 2.556, 17.824], [4.637, 7.972, 19.56], [7.34, 2.822, 22.976], [3.353, 6.298, 21.402], [8.741, 6.19, 19.001], [3.331, 9.9, 19.19], [10.012, 8.067, 21.893], [3.346, 9.821, 21.405], [3.347, 2.809, 21.396], [3.385, 4.555, 23.356], [10.012, 1.07, 21.888], [0.945, 1.07, 23.418], [0.942, 4.57, 23.414], [7.343, 9.819, 22.984], [8.707, 9.863, 19.327], [9.575, 8.926, 14.602], [0.624, 2.82, 21.597], [2.097, 9.816, 22.993], [6.196, 8.065, 23.408], [0.625, 9.817, 21.61], [8.501, 2.882, 19.172], [7.115, 5.045, 16.157], [6.191, 4.568, 23.405], [10.526, 3.814, 15.533], [8.632, 4.576, 23.347], [1.207, 4.826, 17.033], [5.687, 1.432, 18.284], [6.762, 7.621, 12.333], [7.412, 0.813, 19.049], [2.095, 6.312, 22.987], [0.75, 8.171, 17.926], [2.052, 8.122, 19.523], [4.755, 1.069, 21.886], [9.858, 7.979, 19.655], [6.193, 1.075, 23.409], [7.364, 7.007, 16.785], [3.758, 9.375, 15.167], [4.763, 8.063, 21.883], [7.967, 9.98, 14.104], [5.871, 9.819, 21.599], [8.35, 4.565, 17.699], [2.096, 2.816, 22.985], [5.878, 6.314, 21.585], [4.397, 4.638, 19.64], [3.271, 7.822, 15.885], [2.017, 9.864, 17.677], [6.294, 7.62, 15.71], [6.074, 0.686, 13.917], [8.791, 1.054, 14.776], [5.706, 4.499, 18.678], [7.947, 3.589, 15.176], [7.393, 8.392, 19.028], [9.214, 2.448, 15.751], [3.295, 6.864, 14.375], [6.497, 9.166, 15.364], [0.57, 4.065, 13.789], [4.937, 7.474, 16.719], [4.282, 3.133, 15.942], [6.254, 6.384, 14.579], [6.07, 7.496, 18.284], [9.198, 1.982, 17.493], [1.3, 8.3, 15.776], [0.971, 5.73, 14.578], [0.762, 1.369, 15.959], [5.11, -0.0, 15.599], [2.113, 5.617, 12.338]]}, "run_times": ["melt and quench of 2 cells with the learned potential PET-MAD, 64 runs (166 atoms): 2,324 to 5,666 s each on 4 vCPUs (AMD EPYC, Intel Xeon).", "r²SCAN relaxation, 128 runs (166 atoms): 115 to 806 s each on 16 vCPUs (AMD EPYC, Intel Xeon).", "HSE06 single point, 4 runs (166 atoms): 637 to 804 s each on 16 vCPUs (AMD EPYC, Intel Xeon)."]}